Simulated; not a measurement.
{"formula": "KYSiS4", "space_group": "P2_1", "property": "Seebeck coefficient against doping and temperature", "of": {"carriers": "electrons"}, "method": {"name": "Boltzmann equation at a constant relaxation time, on r²SCAN's bands with spin–orbit coupling", "program": "The DFT code and BoltzTraP2 26.3.1", "known_error": "In our only tests with gaps over 1 eV in r²SCAN, on three oxides and TiCoSb, whose gaps reach 2.2 eV, it fell short of all 14 measured coefficients, typically by a third. Our checks add no k-points between the lines that a note describes, so a value can occasionally be off by several times what they show, above all where many bands cross near an edge, as in a supercell."}, "notes": ["Each mass is that of one parabolic band with as many electrons and the same conductivity or Seebeck coefficient.", "While one sign of carrier conducts, the coefficient depends on how the relaxation time changes with energy, and not on its length. The second set of values has scattering in proportion to the density of states, which in doped crystals missed measurements by more, nearly always falling short, and sometimes had the wrong sign.", "The highest power factor is sought among the dopings of 10¹⁷ to 10²¹ per cm³ that give the coefficient the carriers' own sign, and leave the Fermi level within 0.5 eV of the gap.", "Doping only moves the Fermi level in the static crystal's bands, which is crude at 10²¹ per cm³. Phonon drag and polarons are left out, and whether the crystal can be so doped or so heated isn't calculated.", "The remaining notes are on the crystal's structure and ground state.", "The gap in r²SCAN is typically 20 to 30% too narrow, by our tests."], "caution": "Some of these results are doubtful; see the notes after them.", "structure": {"cell": {"a": 6.408, "b": 6.622, "c": 8.594, "beta": 107.49}, "sites": [["K", "2a", 0.232, 0, 0.4353], ["Y", "2a", 0.2702, 0.0217, 0.9499], ["Si", "2a", 0.2785, 0.4846, 0.1751], ["S", "2a", 0.0791, 0.4311, 0.9324], ["S", "2a", 0.0816, 0.4856, 0.3308], ["S", "2a", 0.4759, 0.7489, 0.2018], ["S", "2a", 0.4814, 0.7526, 0.7783]], "relaxed_in": "r²SCAN", "starting_structure": "a calculated one from the Materials Project"}, "values": {"net_doping_per_cm3": [1e+18, 1e+19, 1e+20, 1e+21], "seebeck_coefficient_microvolt_per_K": {"300 K": [-585, -387, -192, -31], "600 K": [-647, -449, -251, -69], "900 K": [-686, -487, -289, -103]}, "seebeck_coefficient_with_scattering_by_density_of_states_microvolt_per_K": {"300 K": [null, null, null, 2], "600 K": [-623, -424, -226, -29], "900 K": [-654, -456, -257, -61]}, "seebeck_coefficient_by_axis_microvolt_per_K": {"best conducting": {"300 K": [-591, -393, -198, -47], "600 K": [-661, -463, -266, -92], "900 K": [-704, -506, -309, -124]}, "second": {"300 K": [null, null, null, null], "600 K": [null, null, null, null], "900 K": [null, null, null, null]}, "third": {"300 K": [null, null, null, null], "600 K": [null, null, null, null], "900 K": [null, null, null, null]}}, "conductivity_over_relaxation_time_1e18_per_ohm_m_s": {"300 K": [null, null, null, null], "600 K": [null, null, null, null], "900 K": [null, null, null, 10]}, "conductivity_over_relaxation_time_by_axis_1e18_per_ohm_m_s": {"best conducting": {"300 K": [0.03, 0.3, 3.0, 27], "600 K": [0.029, 0.29, 2.8, 24], "900 K": [0.026, 0.26, 2.5, 22]}, "second": {"300 K": [null, null, null, null], "600 K": [null, null, null, null], "900 K": [null, null, null, null]}, "third": {"300 K": [null, null, null, null], "600 K": [null, null, null, null], "900 K": [null, null, null, null]}}, "fermi_level_above_the_conduction_band_bottom_eV": {"300 K": [-0.12, -0.06, 0.01, 0.18], "600 K": [-0.28, -0.16, -0.04, 0.16], "900 K": [-0.47, -0.29, -0.1, 0.13]}, "conductivity_mass_in_electron_masses": {"300 K": [null, null, null, null], "600 K": [null, null, null, null], "900 K": [null, null, null, 2.8]}, "seebeck_mass_in_electron_masses": {"300 K": [2.0, 2.0, 1.9, 1.0], "600 K": [1.6, 1.6, 1.6, 1.2], "900 K": [1.5, 1.5, 1.4, 1.2]}, "highest_power_factor_over_relaxation_time_1e10_W_per_m_K2_s": {"300 K": null, "600 K": null, "900 K": null}, "doping_at_that_power_factor_per_cm3": {"300 K": null, "600 K": null, "900 K": null}, "seebeck_coefficient_at_that_power_factor_microvolt_per_K": {"300 K": null, "600 K": null, "900 K": null}, "gap_of_these_bands_eV": 3.22}, "ground_state": {"method": "r²SCAN", "program": "dft", "energy_above_hull_meV_per_atom": 0, "magnetic_order": "none"}, "notes_on_the_results": {"notes": ["The bands have a gap of 3.22 eV, against a gap of 3.22 eV without spin–orbit coupling.", "Within 0.3 eV of their bottom, the conduction bands have minima at the zone-boundary point k = (0.5, 0, 0) (one valley). Here k is in the reciprocal axes of the conventional cell. Valleys with a barrier of under 15 meV between them count as one. Where two bands cross, the interpolation can make the crossing look like a valley.", "The sums count the calculated bands' states within 1.2 eV of the band edges, with BoltzTraP2's limit on the Fermi function's argument (fd._FD_XMAX) set to 60. For the second set, our script finds the mean squared velocity at each energy in bins of 0.005 meV, on up to eight randomly shifted k-meshes.", "BoltzTraP2 interpolated the bands from 1,914 k-points that symmetry leaves distinct, and misses further points near the edges by about 1 meV. The crystal's lattice planes lie up to 8.2 Å apart, so each k-point near a band edge was put on a line of 16 across the zone, at right angles to those planes. As a check, the sums were repeated with lines of half as many, and with a Fourier series that is smoother from one line to the next, each time with other random shifts. That changes the given tables of Seebeck coefficients and conductivities by 5% or less, with a coefficient's size taken as at least 86 μV/K and at most 500. Any that it changes by over 5%, or doesn't give, is null, as is an axis's coefficient wherever its conductivity is. So is any mass or power factor that rests on one, or itself changes by over 10%, or whose best doping isn't settled.", "The values without an axis are for grains of all orientations side by side. In so low a symmetry the axes are the conductivity's principal ones, which are found anew at each doping and temperature. It can conduct under 5% as well along the third as it does at best, so the coefficient there is of little use."]}, "run_times": {"this_property": ["r²SCAN+SOC single point with band energies, 3 runs (14 atoms, 30 k-points): from 33 s (bands at 39 k-points) to 72 s (bands at 144 k-points) on 16 vCPUs, summing to 2.4 min.", "r²SCAN+SOC single point with band energies, 7 runs (14 atoms, 30 k-points): from 3.3 min (bands at 240 k-points) to 5.8 min (bands at 241 k-points) on 16 vCPUs (Intel Xeon), summing to 30 min.", "BoltzTraP2, band interpolation and Boltzmann transport, 3 runs (14 atoms, 28 bands): from 34 s (962 irreducible k-points) to 46 s (1,914 irreducible k-points) on 4 vCPUs, summing to 1.9 min.", "BoltzTraP2, band interpolation and search for valleys (14 atoms, 28 bands, 238 irreducible k-points): 4 s on 4 vCPUs (AMD EPYC).", "Together these used 8.7 vCPU-hours."]}}